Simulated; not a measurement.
{"material": "amorphous Ni₅₇Zn₄₃", "nominal_atomic_percent": {"Ni": 57.0, "Zn": 43.0}, "how_its_cells_were_made": "The learned potential PET-MAD-S 1.6 cooled 6 melts of about 100 atoms (starting temperature 1300 to 1400 K) at 31 to 96 K/ps, with its pressure corrected to DFT's, to 45% of their starting temperature, and then to 300 K in a few ps. VASP, in r²SCAN at one k-point, without spin, then relaxed each glass's atoms and volume at 0 K. So fast a quench leaves more disorder than a real glass has, and the composition may really crystallise or unmix.", "cell": "Number 4 of 5. One cell's values scatter about the glass's.", "atoms_in_the_cell": {"Ni": 57, "Zn": 43}, "structure": {"method": "A learned potential's quench, relaxed in r²SCAN by VASP.", "cubic_cell_side_angstrom": 10.598, "positions_angstrom": {"Ni": [[7.8, 9.56, 4.6], [7.97, 3.51, 3.87], [2.54, 1.99, 7.21], [1.14, 6.11, 7.15], [6.52, 7.11, 1.7], [7.39, 6.5, 7.63], [4.6, 3.24, 6.23], [3.33, 8.79, 9.82], [2.24, 7.17, 4.28], [6.58, 3.54, 10.54], [0.73, 3.76, 2.54], [4.57, 2.78, 8.6], [3.13, 10.56, 3.04], [1.51, 8.21, 8.39], [6.41, 2.16, 5.07], [0.88, 4.52, 9.11], [7.45, 0.94, 3.23], [0.82, 8.35, 0.14], [1.44, 10.55, 9.85], [3.82, 8.79, 4.78], [5.19, 5.22, 7.69], [6.94, 4.39, 6.04], [1.52, 8.51, 6.07], [0.76, 1.16, 3.67], [5.41, 0.6, 1.86], [0.38, 1.47, 6.1], [9.16, 9.25, 0.8], [4.35, 2.03, 3.74], [3.26, 4.22, 3.0], [6.41, 5.92, 9.98], [0.73, 3.72, 6.75], [5.83, 8.76, 6.25], [8.9, 6.89, 0.96], [7.02, 0.23, 6.33], [8.86, 2.96, 6.76], [1.18, 9.32, 3.86], [2.32, 4.28, 0.69], [7.95, 7.45, 5.53], [9.76, 5.59, 3.01], [8.47, 7.71, 3.16], [6.17, 8.03, 3.96], [10.41, 7.36, 4.7], [3.58, 9.32, 7.24], [10.28, 6.77, 9.32], [9.91, 0.81, 10.54], [7.87, 10.41, 9.5], [0.27, 2.04, 8.53], [7.19, 9.45, 2.17], [4.3, 2.69, 0.77], [3.44, 5.15, 5.35], [5.8, 10.08, 8.29], [0.08, 7.8, 2.33], [0.16, 5.48, 0.75], [7.93, 8.99, 7.45], [7.71, 0.94, 0.92], [7.24, 4.24, 8.38], [7.15, 5.84, 3.82]], "Zn": [[1.29, 10.46, 7.54], [1.07, 5.22, 4.77], [1.78, 5.99, 2.34], [4.45, 7.07, 0.41], [2.88, 4.41, 7.64], [7.81, 4.82, 1.74], [9.05, 5.32, 5.33], [5.89, 9.33, 0.05], [3.39, 0.2, 0.67], [5.2, 4.92, 1.56], [10.01, 9.66, 5.63], [0.89, 10.43, 1.59], [2.45, 8.39, 1.93], [9.51, 10.07, 3.05], [2.32, 2.87, 4.89], [4.78, 8.9, 2.28], [5.32, 7.67, 8.49], [3.65, 0.47, 8.84], [5.4, 4.22, 4.15], [4.36, 6.52, 3.33], [2.37, 2.44, 9.71], [9.41, 2.13, 2.24], [9.99, 9.31, 9.03], [3.36, 7.01, 6.83], [2.13, 6.43, 9.96], [9.51, 5.03, 7.75], [10.24, 3.21, 4.57], [7.86, 7.87, 9.64], [5.62, 6.43, 5.69], [2.4, 2.1, 2.12], [9.1, 0.64, 7.58], [5.5, 10.48, 4.26], [8.5, 2.41, 9.46], [9.85, 7.55, 7.08], [8.74, 4.98, 10.07], [0.16, 3.03, 0.28], [6.64, 2.15, 7.57], [5.86, 1.27, 10.03], [4.66, 0.84, 6.48], [6.33, 2.75, 2.24], [8.83, 1.26, 5.02], [4.24, 4.73, 9.87], [2.44, 0.22, 5.34]]}}, "density": {"method": "The volume that VASP's r²SCAN gave after the learned potential's quench.", "known_error": "Against 31 measured amorphous metals it was 3% high on average, and its root-mean-square error in a change was 9%.", "g_per_cm3": 8.59}, "resistivity": {"method": "Calculated by the Kubo–Greenwood formula, in r²SCAN without spin, by our plane-wave PAW DFT code, at 500 eV on a shifted 3×3×3 mesh. The formula's delta function is broadened to a half-width of 0.1 eV at 1/e of its height. The conductivity is averaged over the axes. The structure is VASP's relaxed one, with no thermal motion, so the temperature enters only by the Fermi function. Spin–orbit coupling, localisation beyond the cell, and a real sample's impurities, voids and surfaces are left out.", "known_error": "It narrowly missed our bar on 93 measured amorphous metals with under 40% of Mn, Fe and Co. It was about 10% low on average, and the root-mean-square error of the logarithm was 26% (32% among films), against 53% for one constant. By a split made afterwards, the 71 that are based on transition metals give 21% against 28%, with 83% of clearly different pairs in the right order, where our bar is 85%. All ten that measure over 300 µΩ cm came out at 0.4 to 0.7 of that. Only one of the 93 held nitrogen, and none was a boride or phosphide of an early transition metal.", "cautions": ["Some of these results are doubtful; see the notes after them."], "at_300_k_microohm_cm": 79.1, "at_other_broadenings_microohm_cm": {"0.05 eV": 75.9, "0.2 eV": 90.0, "0.4 eV": 114.0}, "notes_on_the_results": {"cautions": ["In this cell, Bragg reflections are stronger than in most of our glasses, and such partial order can lower the resistivity.", "Among the 16 checked alloys that were calculated at under 100 µΩ cm, one constant did nearly as well as this method (27% against 24%), and so good a conductor can need a larger cell."]}}, "density_of_states": {"method": "Our sums over the same levels, in r²SCAN without spin, by our plane-wave PAW DFT code, each broadened by exp(−x²/s²) with s = 0.15 eV, and counting both spins.", "known_error": "It wasn't checked against measurements. A measured Sommerfeld coefficient is larger than the bare one, by the electrons' coupling to vibrations and spins.", "at_the_fermi_level_per_ev_and_atom": 0.67}, "run_times": ["r²SCAN ground state and Kubo–Greenwood sums in our DFT code (100 atoms): 209 s on 16 vCPUs (AMD EPYC)."]}